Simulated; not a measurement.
{"formula": "FrFe2S3", "space_group": "Cmcm", "property": "refractive index and optical absorption", "method": {"name": "r²SCAN+rVV10 by independent particles, moved to HSE06's gap, without excitons, local fields, phonons or spin–orbit coupling", "program": "dft", "known_error": "We have no test on magnets, and in our tests on 54 other crystals with direct gaps over 1.2 eV, it missed the refractive index measured below the gap by 3% on average."}, "notes": ["In a magnet one shift for all transitions is crude, and those within an ion's own shell, which colour many such crystals, are missing. Its magnetic order, with its orbitals, has less symmetry than the given structure, and so adds to any difference between polarisations. Domains, or warmth, would average that part out.", "HSE06 can open a false gap in a magnetic chalcogenide, pnictide or intermetallic compound of V, Cr, Fe, Co or Ni that is really a metal, or make a real gap far too wide: in one of our tests three times the measured one.", "The onsets share the error of HSE06's gap. In our tests on 44 magnetic insulators of 3d metals, HSE06 missed the measured gap, mostly an edge of absorption, by 0.7 eV on average, and was usually too wide.", "The remaining notes are on the crystal's structure and ground state.", "Nearly all the compounds of Fr from which the hull is built are copies of like elements' compounds, so a missing competing phase is likelier than usual.", "Without a U, the gap in r²SCAN+rVV10 of a compound with moments on an open d shell can be several times too narrow.", "r²SCAN+rVV10 can choose the wrong magnetic order, or give one to a crystal that really has none."], "caution": "Some of these results are doubtful; see the notes after them.", "structure": {"cell": {"a": 9.602, "b": 11.645, "c": 5.515}, "sites": [["Fr", "4c", 0, 0.1645, 0.25], ["Fe", "8e", 0.3617, 0, 0], ["S", "4c", 0, 0.6122, 0.25], ["S", "8g", 0.2373, 0.8934, 0.25]], "relaxed_in": "r²SCAN+rVV10", "starting_structure": "a guess, made by putting other elements into another crystal's structure, with its cell estimated from like compounds, by learned potentials and a fit to DFT's volumes"}, "values": {"refractive_index_at_long_wavelengths": 2.4, "electronic_permittivity": 5.74, "refractive_index_at_589_nm": 2.7, "refractive_index_at_589_nm_by_polarisation": {"along a": 2.82, "along b": 2.31, "along c": 2.93}, "birefringence_at_long_wavelengths": 0.426, "birefringence_at_589_nm": 0.62, "abbe_number": null, "onset_of_direct_absorption_at_1_per_μm_eV": 2.5, "onset_above_band_gap_eV": 0.02, "onset_of_direct_absorption_at_10_per_μm_eV": 2.62, "direct_absorption_at_589_nm_per_μm": 0, "efficiency_of_an_ideal_solar_cell_0.5_μm_thick_by_direct_absorption_percent": 12.3}, "ground_state": {"method": "r²SCAN+rVV10", "program": "dft", "energy_above_hull_meV_per_atom": 0, "magnetic_order": "antiferromagnetic"}, "notes_on_the_results": {"notes": ["Every transition is moved up by 1.07 eV, which makes the least direct gap 2.48 eV, as in HSE06. That is also its band gap.", "The transition across r²SCAN+rVV10's least direct gap is weak: its Kane energy 2|p|²/m is 0.03 eV, as a mean over polarisations (0.06 along a, 0.03 along b and 0.01 along c). That is summed over the 2 transitions within about 0.03 eV of the lowest. The first transition at that point whose mean Kane energy is 1 eV or more lies 1.69 eV higher.", "Some polarisation reaches 1 per μm at 2.48 eV, and at 2.57 eV all of them do, a spread of 0.09 eV. By axis, it is first reached at 2.49 eV along a, 2.51 eV along b and 2.57 eV along c.", "Up to 9 eV, the mean ε₂, smoothed by 0.1 eV, has peaks of 6.5 at 3.1 eV, 6.4 at 3.7 eV, 3.4 at 5.3 eV and 4.1 at 8.1 eV.", "The mean index rises by 0.5946 from 656 to 486 nm, for an Abbe number of 2.9, which doesn't count, since the crystal absorbs at or near those wavelengths.", "Sunlight (AM1.5G) offers 6.4 mA/cm² above the band gap of 2.48 eV, of which a film 500 nm thick on a mirror, with no reflection at its front, absorbs 6.1. With only the radiative loss of a perfect absorber with that gap, a film's efficiency would be 12.3%.", "The order of its spins splits polarisations that the given structure makes alike, so the spread of the onsets is unsure, and the birefringence may owe something to that order."]}, "run_times": {"this_property": ["HSE06 single point with band energies (24 atoms, 9 k-points, bands at 3 k-points, spin-polarised): 60 s on 32 vCPUs (Intel Xeon).", "r²SCAN+rVV10 single point with independent-particle optics, 2 runs (24 atoms, 72 k-points, spin-polarised): 2.5 min (1 k-point for the optics, 76 empty bands) and 80 min (152 empty bands, k·p interpolation between the k-points) on 16 vCPUs (Intel Xeon).", "Together these used 23 vCPU-hours."]}}